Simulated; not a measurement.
{"formula": "C20H44Li2N4", "space_group": "P-1", "property": "surface energy and band edges", "of": {"face": "(0 0 1)", "termination": "H, with H (out of CH2) at 0.28 Å, CH (out of CH2) at 0.80 Å, H (out of CH2) at 1.20 Å, CH at 1.57 Å, CH (out of CH2) at 1.77 Å and 2 H at 2.23 Å beneath it as cut"}, "method": {"name": "r²SCAN+rVV10 on a slab, with HSE06 for the band edges that are marked so", "program": "dft", "known_error": "In our tests on ten faces, ionisation energies were on average 0.4 eV off in HSE06 and 0.8 in r²SCAN, and up to 1.1 and 1.7 too low (MgO), and seven faces' affinities 0.3 and 0.4 eV off on average, and up to 0.9 and 1.2; the surface energy is untested."}, "notes": ["Layers, chains or molecules can stay where the learned potential left them, with forces under the limit, so the outer atoms' moves are unsure.", "The cut isn't flat, but goes round some atoms.", "The cut breaks no bond between nearest neighbours.", "The slab is bare and stoichiometric. A learned potential (PET-OMat) chose its cut and starting positions, from which r²SCAN+rVV10 relaxed it, with its middle held. A reconstruction may have been missed.", "The remaining notes are on the crystal's structure and ground state.", "The gap in r²SCAN+rVV10 is typically 20 to 30% too narrow, by our tests."], "values": {"surface_energy_J_per_m2": 0.11, "ionisation_energy_eV": 3.88, "electron_affinity_eV": 0.49, "ionisation_energy_hse06_eV": 4.42, "electron_affinity_hse06_eV": 0.09, "tensile_surface_stress_averaged_over_directions_N_per_m": 0.0, "outer_atoms_move_out_from_slab_middle_A": {"H": 0.0}}, "structure": {"cell": {"a": 7.674, "b": 8.805, "c": 9.04, "alpha": 108.26, "beta": 111.68, "gamma": 91.66}, "sites": [["Li", "2i", 0.0519, 0.3752, 0.0087], ["C", "2i", 0.0004, 0.4388, 0.6948], ["C", "2i", 0.043, 0.2803, 0.5921], ["C", "2i", 0.0923, 0.0109, 0.9886], ["C", "2i", 0.1399, 0.8369, 0.5296], ["C", "2i", 0.1853, 0.5558, 0.8068], ["C", "2i", 0.2572, 0.2382, 0.2498], ["C", "2i", 0.2627, 0.8544, 0.4348], ["C", "2i", 0.2862, 0.6871, 0.3296], ["C", "2i", 0.3513, 0.191, 0.0186], ["C", "2i", 0.4223, 0.709, 0.2486], ["N", "2i", 0.1058, 0.5856, 0.2078], ["N", "2i", 0.1878, 0.1803, 0.0639], ["H", "2i", 0.0647, 0.9706, 0.8536], ["H", "2i", 0.0854, 0.5089, 0.4011], ["H", "2i", 0.1257, 0.3059, 0.5241], ["H", "2i", 0.1324, 0.2267, 0.6822], ["H", "2i", 0.1105, 0.9549, 0.5938], ["H", "2i", 0.1389, 0.2401, 0.2889], ["H", "2i", 0.1625, 0.6755, 0.8745], ["H", "2i", 0.1884, 0.9346, 0.0448], ["H", "2i", 0.1958, 0.9189, 0.3473], ["H", "2i", 0.2186, 0.7887, 0.6291], ["H", "2i", 0.2614, 0.5736, 0.7309], ["H", "2i", 0.2784, 0.5091, 0.9014], ["H", "2i", 0.3062, 0.1407, 0.8811], ["H", "2i", 0.3332, 0.362, 0.3018], ["H", "2i", 0.3532, 0.1608, 0.3032], ["H", "2i", 0.359, 0.6293, 0.425], ["H", "2i", 0.3651, 0.7728, 0.1592], ["H", "2i", 0.4018, 0.9268, 0.5244], ["H", "2i", 0.4165, 0.3176, 0.0637], ["H", "2i", 0.4494, 0.5925, 0.1792], ["H", "2i", 0.4605, 0.1249, 0.077], ["H", "2i", 0.4412, 0.2201, 0.6548]], "relaxed_in": "r²SCAN+rVV10", "starting_structure": "a measured one from the Crystallography Open Database", "slab": {"atoms": 210, "thickness_A": 23.6, "surface_cell": {"a": 7.67, "b": 8.81, "gamma": 91.7}}}, "ground_state": {"method": "r²SCAN+rVV10", "program": "dft", "energy_above_hull_meV_per_atom": 102, "magnetic_order": "none"}, "notes_on_the_results": {"notes": ["The remaining notes are on the crystal's structure and ground state.", "Its volume ends 6% smaller than in the measured structure from which it began. The calculation leaves out thermal and zero-point expansion."]}, "run_times": {"this_property": ["The learned potential PET-OMat, first guess at the structure, which DFT may not use (70 atoms): 30 s on 4 vCPUs (AMD EPYC).", "The learned potential PET-OMat, screening and relaxations of candidate slabs, 6 runs: from 11 s (at most 128 atoms) to 16 min (at most 200 atoms, 7 faces) on 16 vCPUs, summing to 31 min.", "r²SCAN+rVV10 relaxation in a fixed cell, 6 runs (cell with vacuum): from 27 s (140 atoms, 4 k-points, 7 steps) to 1.7 min (210 atoms, 4 k-points, 9 steps) on 16 vCPUs (Intel Xeon), summing to 7.0 min.", "r²SCAN+rVV10 single point, 12 runs: from 13 s (70 atoms, 36 k-points) to 64 s (210 atoms, 9 k-points, cell with vacuum) on 16 vCPUs, summing to 6.0 min.", "r²SCAN+rVV10 single point with band energies, 5 runs: from 4 s (70 atoms, 12 k-points, bands at 1 k-point) to 2.8 min (210 atoms, 9 k-points, bands at 20 k-points, cell with vacuum) on 16 vCPUs, summing to 6.1 min.", "HSE06 single point with band energies (70 atoms, 12 k-points, bands at 4 k-points): 38 s on 16 vCPUs (Intel Xeon).", "HSE06 single point, 3 runs (140 atoms, 4 k-points, cell with vacuum): 50 s to 2.6 min each on 16 vCPUs, summing to 6.0 min.", "Together these used 15 vCPU-hours.", "These runs were for 3 cuts of its faces together."]}}